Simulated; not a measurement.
{"formula": "K3AuCl6", "space_group": "P2_1/c", "property": "relaxed structure and formation energy", "method": {"name": "r²SCAN+rVV10", "program": "dft"}, "notes": ["A learned potential took the relaxation's first steps, and DFT finished it. No distortion of lower symmetry was looked for, except any that an order of spins or orbitals brings, so the crystal may be unstable against one.", "The values with spin–orbit coupling rest on a further run, with no atom moved. All the others leave it out.", "The hull is built from a list of measured and predicted phases of these elements, in the same method. Most of those were relaxed by a learned potential and then loosely by DFT, which in a few left the potential's cell as it was.", "In our tests the cohesive energies of 22 transition metals missed by 0.4 eV per atom on average, and a compound carries its elements' errors in proportion.", "A label such as K1 counts that element's sites, in the structure's order.", "The formation energy is relative to bcc K, fcc Au and Cl₂ molecules.", "In our tests on compounds of Rh, Ir, Pd, Pt or Au with oxygen or a halogen, the gap in r²SCAN+rVV10 was typically 30 to 50% narrower than HSE06's, which may itself be too wide."], "caution": "Some of these results are doubtful; see the notes after them.", "values": {"formation_energy_eV_per_atom": -1.582, "energy_above_hull_meV_per_atom": 32, "cohesive_energy_eV_per_atom": 3.03, "band_gap_eV": 1.8, "gap_is_direct": false, "least_direct_gap_eV": 1.82, "density_g_per_cm3": 3.16, "volume_Å3_per_atom": 27.67, "magnetic_order": "none", "formation_energy_with_spin_orbit_eV_per_atom": -1.587, "band_gap_with_spin_orbit_eV": 1.8, "least_direct_gap_with_spin_orbit_eV": 1.83, "dimensions_of_bonding": 3, "is_polar": false, "nearest_neighbours_Å": {"Au–Cl": 2.31, "K–Cl": 3.07}, "neighbours": {"K1": "8 Cl (6 at 3.16 to 3.29 and 2 at 3.71 Å) [2 more Cl at 3.98 Å]", "K2": "8 Cl at 3.07 to 3.49 Å", "Au": "6 Cl (4 at 2.31 and 2 at 3.17 Å) [AuCl₄ square]", "Cl1": "2 Au at 2.31 and 3.17 Å and 2 K at 3.08 and 3.38 Å", "Cl2": "6 K at 3.07 to 3.71 Å", "Cl3": "1 Au at 2.31 Å and 4 K at 3.13 to 3.30 Å"}, "lowest_mixture_of_other_formulas": [{"formula": "KAuCl4", "space_group": "P2_1/c", "share_of_atoms": 0.6, "formation_energy_eV_per_atom": -1.166, "structure_is_from": "the Materials Project"}, {"formula": "KCl", "space_group": "Fm-3m", "share_of_atoms": 0.4, "formation_energy_eV_per_atom": -2.288, "structure_is_from": "the Materials Project"}], "energy_above_that_mixture_meV_per_atom": 32}, "structure": {"cell": {"a": 4.12, "b": 8.656, "c": 15.587, "beta": 95.37}, "sites": [["K", "2a", 0, 0, 0], ["K", "4e", 0.0247, 0.2366, 0.725], ["Au", "2d", 0.5, 0, 0.5], ["Cl", "4e", 0.1029, 0.0846, 0.3962], ["Cl", "4e", 0.4592, 0.5315, 0.6768], ["Cl", "4e", 0.4999, 0.739, 0.9341]], "relaxed_in": "r²SCAN+rVV10", "before_relaxation": {"source": "a calculated one from the Alexandria database", "space_group": "P2_1/c", "cell": {"a": 4.898, "b": 8.07, "c": 17.084, "beta": 104.94}, "sites": [["K", "2a", 0, 0, 0], ["K", "4e", 0.1821, 0.1662, 0.7259], ["Au", "2d", 0.5, 0, 0.5], ["Cl", "4e", 0.1259, 0.1354, 0.4099], ["Cl", "4e", 0.242, 0.5326, 0.6849], ["Cl", "4e", 0.417, 0.7404, 0.9218]]}}, "notes_on_the_results": {"notes": ["The crystal's relaxation moved far from the starting structure.", "Through its 6 Cl, Au shares edges with 2 Au. That count leaves out K.", "Another structure of this formula, one from Alexandria in space group P2_1/c too, lies 1 meV per atom above the crystal, which counts as a tie, and has nearly the same volume.", "No moments survive from a start with parallel spins.", "The band gap is indirect, from a point near k = (0, 0.17, 0) to the zone-boundary point k = (0.5, 0, 0). The least direct gap lies at a point near k = (0, 0.39, 0). Here k is in the reciprocal axes of the conventional cell."], "on_the_method": {"known_error": "On compounds with a large volume per atom in our tests, it missed measured formation enthalpies by 0.06 eV per atom and volumes by 1.7% on average. Its competing phases and elements may have used any of our builds. Put on one zero, their energies agreed within 0.13 meV per atom in nine of ten, but about one magnetic run in fifty ended in another state."}}, "run_times": {"relaxation_and_ground_state": ["The learned potential PET-MAD, first guess at the structure, which DFT may not use (20 atoms): 9 s on 4 vCPUs (AMD EPYC).", "r²SCAN+rVV10 single point, 2 runs (20 atoms): 6 s (16 k-points, spin-polarised) and 14 s (84 k-points) on 16 vCPUs.", "r²SCAN+rVV10 single point (20 atoms, 16 k-points): 10 s on 4 vCPUs (Intel Xeon).", "r²SCAN+rVV10 relaxation, 2 runs (20 atoms): 13 s (16 k-points, 10 steps) and 14 s (20 k-points, 2 steps) on 16 vCPUs.", "r²SCAN+rVV10 single point with band energies, 3 runs (20 atoms, 20 k-points): from 9 s (bands at 53 k-points) to 23 s (bands at 56 k-points) on 16 vCPUs, summing to 41 s.", "r²SCAN+rVV10+SOC single point with band energies (20 atoms, 16 k-points, bands at 15 k-points): 26 s on 16 vCPUs (Intel Xeon).", "Together these used 32 vCPU-minutes."]}}